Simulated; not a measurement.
{"formula": "CaSi7N10", "space_group": "Pc", "property": "second-order optical susceptibility", "method": {"name": "r²SCAN perturbation theory to third order, for the electrons at low frequency with the ions held", "program": "The DFT code for the response for the crystal's structure, with our own scripts for the figures over directions", "known_error": "In our tests on 17 crystals with gaps over 1.5 eV in r²SCAN, a main entry was typically 15% from the one measured with infrared light and at worst 3 times it, in NaNO₂, and small entries were far rougher."}, "notes": ["The response has local fields but no excitons, and keeps r²SCAN's own gap, which is about 4.3 eV on its k-mesh, though a mesh can miss the band edges.", "d is half of χ⁽²⁾, in Voigt's notation with x along a, y along b and z normal to both. Symmetry, and Kleinman's at low frequency, gives the entries that aren't listed, and all change sign in the inverted crystal.", "A powder's d is Kurtz and Perry's root mean square over orientations, which ignores phase matching. The largest d is a size, without its sign.", "Miller's ratio is the powder's d over the cube of the mean linear susceptibility.", "The remaining notes are on the crystal's structure and ground state.", "The gap in r²SCAN is typically 20 to 30% too narrow, by our tests."], "values": {"powder_d_pm_per_V": 0.96, "largest_d_with_pump_and_harmonic_polarised_alike_pm_per_V": 2.11, "light_polarised_for_that_d": "at θ = 58° from z and φ = 0° from x", "d_pm_per_V": {"d31": -1.13, "d11": -0.96, "d12": 0.78, "d13": -0.3, "d32": 0.28, "d33": -0.12}, "refractive_indices_for_light_polarised": {"along b": 1.965, "at θ = 24° from z and φ = 0° from x": 1.966, "at θ = 66° from z and φ = 180° from x": 1.985}, "miller_ratio_pm_per_V": 0.04}, "structure": {"cell": {"a": 6.811, "b": 6.754, "c": 9.602, "beta": 105.55}, "sites": [["Ca", "2a", -0.0026, 0.0087, -0.0032], ["Si", "2a", 0.0594, 0.3735, 0.3113], ["Si", "2a", 0.246, 0.369, 0.63], ["Si", "2a", 0.3701, 0.0238, 0.2949], ["Si", "2a", 0.4254, 0.371, 0.9337], ["Si", "2a", 0.5564, 0.0251, 0.6047], ["Si", "2a", 0.6133, 0.3791, 0.238], ["Si", "2a", 0.7995, 0.3963, 0.5471], ["N", "2a", 0.0244, 0.3765, 0.4896], ["N", "2a", 0.1563, 0.1502, 0.288], ["N", "2a", 0.2079, 0.4214, 0.7975], ["N", "2a", 0.3408, 0.1339, 0.6449], ["N", "2a", 0.413, 0.4613, 0.098], ["N", "2a", 0.4565, 0.1182, 0.95], ["N", "2a", 0.5868, 0.1298, 0.2555], ["N", "2a", 0.6231, 0.4979, 0.397], ["N", "2a", 0.7522, 0.1641, 0.5928], ["N", "2a", 0.8312, 0.4229, 0.1831]], "relaxed_in": "r²SCAN", "starting_structure": "a calculated one from the Materials Project"}, "ground_state": {"method": "r²SCAN", "program": "dft", "energy_above_hull_meV_per_atom": 54, "magnetic_order": "none"}, "notes_on_the_results": {"notes": ["The structure was relaxed with older ones."]}, "run_times": {"this_property": ["r²SCAN DFPT Raman tensors and χ⁽²⁾ with their ground state (36 atoms, 18 k-points, further k-points of its own for the field's response): 9.4 min on 16 vCPUs (Intel Xeon)."]}}